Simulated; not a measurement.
{"what": "the Ga 2p XPS line, atom by atom", "series": ["the Ga 2p line in this stack, by the atom's bonds and depth, with typical atoms of the commonest and the most unlike bondings"], "stack": "amorphous SiO₂ on β-Ga₂O₃(001)", "model": "The clean cell has 289 atoms and is 12.2 × 12.3 Å in the plane. It repeats 11 Å of β-Ga₂O₃ and 13 Å of amorphous SiO₂, with no vacuum. The periodic stack has 11 Å of β-Ga₂O₃(001), at its own lattice, and 13 Å of amorphous SiO₂, with two abrupt interfaces and no hydrogen. The glass was melted and quenched between the crystal's faces, with springs to keep the crystal whole, on the learned potential NEP89, and then annealed on the learned potential PET-MAD, while a restraint kept the layers from polarising along the normal. This one was chosen from 8 that r²SCAN relaxed, by their energies, gaps, built-in fields and odd coordinations. r²SCAN aged it by keeping whichever of 420 local disturbances lowered it, and relaxed its atoms and its period. In r²SCAN its highest filled orbital is a tail state, mostly on one O atom. That lies in the gap, 0.8 eV over the fourth highest, and can take a hole from a defect. It is one model of many possible local structures.", "method": "XPS binding energies by ΔSCF in VASP 6.6.1, with plane waves to 420 eV and PAW potentials, in the screened hybrid HSE06, the meta-GGA r²SCAN and the GGA PBEsol, each self-consistent. A binding energy is the total energy with one core electron taken from one atom, less the ground state's, with the atoms held. The valence electrons relax about the hole. The hole is spherical and has no spin, and the other core electrons are frozen, so there are no multiplets, spin–orbit splittings, satellites or widths. The structures were relaxed beforehand in our DFT code's HSE06. The runs have the one k-point (¼, ¼, ¼). The electron leaves the cell, and the hole's periodic images are removed by this study's own solution of Komsa and Pasquarello's model, with the layers' calculated optical permittivities. That leaves a lone hole at its nearest interface, with the thick layer on each side going on for ever, and with any layer of under 8.5 Å between them as it is. No layer has free carriers. The PAW files are Ga_d, O and Si_GW. VASP's warning from BRMIX comes once, as a charged cell's run starts from neutral atoms' densities, and is harmless there. Where mixing didn't settle, a run went on by direct minimisation, and any error from FEXCP is that first try's.", "known_errors": "Against measurements, this study's HSE06 values (r²SCAN's at metals) were off on average by 0.32 eV (28.4%) in 55 shifts of atoms at interfaces or defects (with the right sign in 50 of the 51 of 0.3 eV or more), 0.33 eV (12.1%) in 16 shifts between layers (with the right sign in 16 of the 16 of 0.3 eV or more) and 0.42 eV (42% of a typical shift of 1 eV) in 38 lines counted from another element's or from a metal's Fermi level. Our marks are 25% with nine right signs in ten for each of the first two groups, and 0.5 eV for the third. By those, the first misses. Without GeO₂'s values, whose miss led us to change Ge's PAW file, the first group was 0.29 eV (26.6%) off, and the first misses. 49 more measured values have no calculated one. A measured peak's assignment to a bonding is itself often inferred, and some were measured on another shell, as Ga's and Ge's 3d. Of the shifts in the first two groups, Ga's 6 were 0.39 eV (55%) off, too small. As a test of the frozen core, HSE06's shifts between gas molecules were set against all-electron ΔSCF in PySCF: Ga 2p was, on average over 2 shifts, 0.08 eV (5%) too large. In r²SCAN, a cell of twice the area moved six shifts in three clean stacks by up to 0.04 eV (4% of a shift of 1 eV), and a 4 × 4 mesh of k-points by up to 0.01. A shift between two layers includes this model's interface dipole. Its error can only be judged from the band offsets, which have the functional's own error too. In our DFT code's HSE06 its barrier for holes from β-Ga₂O₃ into amorphous SiO₂, as a mean over its interfaces, is 0.94 eV (94%) under the median of 3 laboratories' measurements, which span 0.8 eV.", "conventions": "A shift is positive where the binding energy is higher, and counts from a layer's mean line in the clean stack: Ga 2p from that of the β-Ga₂O₃. A mean line is that of the layer's regular inner atoms, with their mean initial state and the mean screening of up to three of them. A shift's initial-state part is that of the core's Kohn–Sham level in the ground state, and its final-state part is the rest, which comes from how the hole is screened. Each binding energy is calculated as a difference from the same line in a gas. A shift uses no measured value. The valence edge of β-Ga₂O₃ is its bulk's, at the layer's middle in the clean stack, in each functional's own bands, and a crystal's includes spin–orbit coupling. Its distance from this cell's last filled level is our DFT code's, with r²SCAN's for PBEsol. A measurement from the Fermi level is higher by that level's height over the edge. An IAO charge is an atom's charge in our DFT code's intrinsic atomic orbitals, in HSE06, without the hole. Atoms keep their numbers in the clean stack. A depth counts from the plane that divides two layers, which an interface's own atoms can lie on either side of. Interface 1 is β-Ga₂O₃(001) under amorphous SiO₂. Interface 2 is β-Ga₂O₃(001) over amorphous SiO₂.", "mean_lines": [{"line": "Ga 2p", "layer": "β-Ga₂O₃", "inner_atoms": 32, "of_which_a_hole_counts_in_the_mean": 3, "shift_eV": "the zero", "Ga 2p binding energy from the valence edge of β-Ga₂O₃, less that of gaseous GaCl₃ from the vacuum, eV": {"HSE06": -11.6, "r²SCAN": -10.8, "PBEsol": -10.53}, "standard_deviation_of_their_initial_state_shifts_in_PBEsol_eV": 0.24, "slope_of_the_layer's_initial_state_shifts_along_z_in_PBEsol_eV_per_nm": -0.07, "part of the line that is screening by the other layers, in the continuum model, eV": 0.06}], "atoms_with_a_hole": [{"atom": "Ga33", "place": "4.6 Å into the β-Ga₂O₃ from interface 1", "bonds_angstrom": {"O96": 1.822, "O76": 1.823, "O83": 1.829, "O98": 1.885}, "iao_charge": 1.14, "Ga 2p shift, eV": {"HSE06": 0.25, "r²SCAN": 0.26, "PBEsol": 0.26}, "parts_of_PBEsol's_shift_eV": {"initial_state": 0.26, "final_state": 0.0}}, {"atom": "Ga37", "place": "4.6 Å into the β-Ga₂O₃ from interface 1", "bonds_angstrom": {"O71": 1.816, "O84": 1.839, "O106": 1.854, "O89": 1.858}, "iao_charge": 1.14, "Ga 2p shift, eV": {"HSE06": -0.01, "r²SCAN": 0.01, "PBEsol": 0.03}, "parts_of_PBEsol's_shift_eV": {"initial_state": 0.05, "final_state": -0.02}}, {"atom": "Ga40", "place": "4.5 Å into the β-Ga₂O₃ from interface 1", "bonds_angstrom": {"O102": 1.811, "O92": 1.843, "O79": 1.848, "O85": 1.853}, "iao_charge": 1.15, "Ga 2p shift, eV": {"HSE06": -0.28, "r²SCAN": -0.26, "PBEsol": -0.22}, "parts_of_PBEsol's_shift_eV": {"initial_state": -0.24, "final_state": 0.02}}, {"atom": "Ga53", "place": "2.0 Å into the β-Ga₂O₃ from interface 1", "bonds_angstrom": {"O144": 1.822, "O125": 1.889, "O104": 1.916, "O132": 1.981, "O105": 1.991}, "iao_charge": 1.14, "Ga 2p shift, eV": {"HSE06": 0.76, "r²SCAN": 0.73, "PBEsol": 0.69}, "parts_of_PBEsol's_shift_eV": {"initial_state": 0.6, "final_state": 0.09}}, {"atom": "Ga54", "place": "1.9 Å into the β-Ga₂O₃ from interface 1", "bonds_angstrom": {"O274": 1.893, "O272": 1.959, "O100": 2.015, "O106": 2.025, "O136": 2.036, "O128": 2.116}, "iao_charge": 1.13, "Ga 2p shift, eV": {"HSE06": 0.39, "r²SCAN": 0.36, "PBEsol": 0.34}, "parts_of_PBEsol's_shift_eV": {"initial_state": 0.15, "final_state": 0.19}}, {"atom": "Ga4", "place": "1.0 Å into the β-Ga₂O₃ from interface 2", "bonds_angstrom": {"O245": 1.802, "O149": 1.841, "O130": 1.863, "O118": 1.92}, "iao_charge": 1.17, "Ga 2p shift, eV": {"HSE06": 0.29, "r²SCAN": 0.3, "PBEsol": 0.32}, "parts_of_PBEsol's_shift_eV": {"initial_state": 0.14, "final_state": 0.18}}, {"atom": "Ga6", "place": "1.2 Å into the β-Ga₂O₃ from interface 2", "bonds_angstrom": {"O149": 1.874, "O122": 1.885, "O131": 1.896, "O150": 1.996, "O209": 2.044}, "iao_charge": 1.18, "Ga 2p shift, eV": {"HSE06": 0.51, "r²SCAN": 0.49, "PBEsol": 0.47}, "parts_of_PBEsol's_shift_eV": {"initial_state": 0.28, "final_state": 0.19}}, {"atom": "Ga23", "place": "3.9 Å into the β-Ga₂O₃ from interface 2", "bonds_angstrom": {"O95": 1.91, "O116": 1.913, "O76": 1.951, "O74": 1.952, "O103": 2.089, "O126": 2.228}, "iao_charge": 1.12, "Ga 2p shift, eV": {"HSE06": -0.03, "r²SCAN": -0.04, "PBEsol": -0.06}, "parts_of_PBEsol's_shift_eV": {"initial_state": -0.18, "final_state": 0.12}}], "agreement_of_the_functionals_on_those_shifts": {"margin": 0.1, "all methods": {"on_each_atom's_sign": {"agree": 6, "disagree": 0, "too_close_to_tell": 2}, "on_each_pair's_order": {"agree": 24, "disagree": 0, "too_close_to_tell": 4}}, "r²SCAN against HSE06": {"on_each_atom's_sign": {"agree": 6, "disagree": 0, "too_close_to_tell": 2}, "on_each_pair's_order": {"agree": 24, "disagree": 0, "too_close_to_tell": 4}, "mean_difference": -0.00375, "mean_absolute_difference_as_percent_of_the_mean_size": 6.0, "mean_absolute_difference_in_changes_between_atoms_as_percent_of_their_mean_size": 6.3}, "PBEsol against HSE06": {"on_each_atom's_sign": {"agree": 6, "disagree": 0, "too_close_to_tell": 2}, "on_each_pair's_order": {"agree": 24, "disagree": 0, "too_close_to_tell": 4}, "mean_difference": -0.00625, "mean_absolute_difference_as_percent_of_the_mean_size": 13.1, "mean_absolute_difference_in_changes_between_atoms_as_percent_of_their_mean_size": 14.3}}, "PBEsol's initial-state shifts of all the Ga atoms, with no hole": [{"layer": "β-Ga₂O₃", "bonded_to": "four O", "atoms": 32, "mean_eV": 0.11, "range_eV": [-0.53, 0.81]}, {"layer": "β-Ga₂O₃", "bonded_to": "five O", "atoms": 8, "mean_eV": 0.3, "range_eV": [0.0, 0.71]}, {"layer": "β-Ga₂O₃", "bonded_to": "six O", "atoms": 24, "mean_eV": -0.05, "range_eV": [-0.99, 0.67]}], "median minutes for one hole on 32 CPUs, with each functional starting from the last one's orbitals": {"PBEsol": 7.8, "r²SCAN": 8.0, "HSE06": 60.9}, "run_times": ["single points of the ground state in VASP, in PBEsol, then r²SCAN, then HSE06 (289 atoms): 6,765 s on 32 vCPUs (AMD EPYC).", "single points with a core hole in VASP, in PBEsol, then r²SCAN, then HSE06, 8 runs (289 atoms): 3,355 to 6,699 s each on 32 vCPUs (AMD EPYC)."]}